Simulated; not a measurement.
{"material": "monolayer HfS₂ on IrO₂(110)", "family": "contacts to monolayer semiconductors", "design": {"channel": "HfS2", "contact": "IrO2", "face": null}, "system": "monolayer HfS₂ on IrO₂(110)", "channel": "HfS₂", "contact": "IrO₂", "contact_structure": "rutile", "contact_face": "(110)", "method": "One unstrained sheet on a slab of the contact, relaxed in r²SCAN+rVV10 by our DFT code, with 0.1 eV of Gaussian smearing, from a structure that the learned potential PET-MAD had chosen and relaxed. The free sheet's HSE06 band edges, with spin–orbit shifts from r²SCAN in VASP, are placed by the electrostatic potential at the sheet's innermost atoms. The values are the cells' weighted mean.", "check_against_measurements": {"summary": "Against published spectra of 18 monolayers on clean conductors (such as those of Bruix et al.), hole barriers were 0.20 eV off (root mean square, and 0.64 at worst), and the change from one channel to another 0.13 eV off, while three monolayer transistors' electron barriers (Xing et al. and Liu et al.) were 0.16 to 0.63 eV under the calculated ones. The change from one contact to another is much less sure: in those spectra it was 0.23 eV off, no better than predicting no change (0.20), and in devices, mostly of thicker flakes that were calculated as one sheet, it was 0.34 eV off against 0.42, a gain that rests on one laboratory's series, with only 5 of 14 large calculated changes measured at half their size or more. One more measured contact gave no result, as its relaxation didn't settle. A later comparison, with one spectrum each of MoSSe, WSSe, PtTe₂, phosphorene, arsenene and PbI₂ (such as that of Sakano et al.), was worse: their hole barriers were 0.38 eV off (0.73 for phosphorene), and a change of channel 0.41 eV, against 0.73 for predicting none. Beyond those, only the dichalcogenides of Mo and W, PtSe₂, InSe and GaSe were compared. The other properties, the metallic compounds and most of the other contacts weren't.", "properties": {"electron barrier": {"bar": "missed, with an error of 0.23 eV in a change of contact in spectra, against 0.20 for predicting no change, though it met the bar in devices and, over all the spectra, for a change of channel", "least_change_taken_as_resolved": "0.45 eV"}, "hole barrier": {"bar": "missed, with an error of 0.23 eV in a change of contact in spectra, against 0.20 for predicting no change, though it met the bar in devices and, over all the spectra, for a change of channel", "least_change_taken_as_resolved": "0.45 eV"}}, "failed": {"a barrier's change between two contacts, against spectra": "an error in a change of 0.23 eV, against a bar of 0.40 and 0.20 for predicting no change, though it beat that against devices"}}, "limits": "This is an ideal, clean and static contact to an undoped sheet, unlike a metal that is evaporated straight onto one. The free sheet's edges are moved rigidly, which leaves out the contact's screening of the gap and the mixing of their states. Barriers read from transistors can be far lower. Only pure Fe, Co and Ni have spin, and no charge density wave is looked for. The sheet can shift one thin slab's work function by up to about 0.3 eV.", "definitions": "The electron barrier is the sheet's conduction edge less the Fermi level, and the hole barrier the Fermi level less its valence edge. The spacing is between the two facing planes of atoms. The work of separation parts the two without letting either relax.", "free_sheet": {"structure": "1T", "lattice_A": [3.633, 3.633], "ionisation_energy_eV": 6.946, "electron_affinity_eV": 4.893}, "values": {"electron_barrier_eV": 0.965, "hole_barrier_eV": 1.088, "work_function_of_slab_underside_eV": 6.006, "vacuum_level_change_on_adding_sheet_eV": -0.166, "rigid_work_of_separation_J_per_m2": 0.381, "spacing_between_outer_planes_A": 2.313}, "cells": [{"contact_thickness": "9 planes", "contact_strains": [0.0053, -0.0042], "area_A2": 80.02, "weight": 0.5, "values": {"electron_barrier_eV": 0.964, "hole_barrier_eV": 1.09, "work_function_of_slab_underside_eV": 6.007, "vacuum_level_change_on_adding_sheet_eV": -0.168, "rigid_work_of_separation_J_per_m2": 0.378, "spacing_between_outer_planes_A": 2.317}, "largest_force_eV_per_A": 0.012, "structure_from_learned_potential": {"cell_A": [[0.0, 6.293, 0.0], [-12.716, -3.146, 0.0], [0.0, 0.0, 27.973]], "symbols": ["Hf", "S", "S", "Hf", "S", "S", "Hf", "S", "S", "Hf", "S", "S", "Hf", "S", "S", "Hf", "S", "S", "Hf", "S", "S", "O", "O", "O", "O", "O", "O", "O", "O", "O", "O", "O", "O", "Ir", "Ir", "Ir", "Ir", "Ir", "Ir", "Ir", "Ir", "O", "O", "O", "O", "O", "O", "O", "O", "O", "O", "O", "O", "O", "O", "O", "O", "Ir", "Ir", "Ir", "Ir", "Ir", "Ir", "Ir", "Ir", "O", "O", "O", "O", "O", "O", "O", "O", "O", "O", "O", "O", "O", "O", "O", "O", "Ir", "Ir", "Ir", "Ir", "Ir", "Ir", "Ir", "Ir", "O", "O", "O", "O"], "positions_A": [[-15.933, 0.577, 19.52], [-15.936, 2.674, 20.949], [-14.121, 1.618, 18.087], [-12.307, 0.563, 19.521], [-12.307, 2.658, 20.967], [-10.475, 1.624, 18.089], [-14.108, 3.711, 19.521], [-14.125, 5.812, 20.952], [-12.286, 4.758, 18.14], [-8.664, 0.573, 19.552], [-8.658, 2.678, 20.97], [-6.867, 1.61, 18.132], [-10.488, 3.719, 19.553], [-10.488, 5.823, 20.973], [-8.676, 4.771, 18.085], [-5.043, 0.564, 19.512], [-5.027, 2.664, 20.946], [-3.213, 1.62, 18.048], [-6.843, 3.709, 19.513], [-6.841, 5.804, 20.961], [-5.023, 4.762, 18.084], [-0.006, -0.006, 15.68], [-6.37, -0.005, 15.68], [-0.012, 3.151, 15.679], [-6.365, 3.15, 15.679], [-1.971, 4.719, 14.584], [-8.326, -1.575, 14.564], [-1.969, 1.571, 14.567], [-8.329, 1.572, 14.58], [-10.756, 1.571, 14.568], [-4.396, 4.719, 14.588], [-10.754, -1.574, 14.582], [-4.398, 1.571, 14.57], [-3.184, 0.0, 14.477], [-9.541, -0.001, 14.475], [-3.184, 3.145, 14.479], [-9.542, 3.146, 14.474], [-0.003, 4.72, 14.528], [-6.361, -1.573, 14.528], [-0.002, 1.573, 14.53], [-6.362, 1.573, 14.53], [0.0, 0.0, 13.276], [-6.358, 0.0, 13.276], [0.0, 3.146, 13.276], [-6.358, 3.146, 13.276], [-9.537, 3.146, 12.554], [-3.179, 0.0, 12.554], [-9.537, 0.0, 12.554], [-3.179, 3.146, 12.554], [-11.5, 1.573, 11.324], [-5.142, 4.72, 11.324], [-11.5, -1.573, 11.324], [-5.142, 1.573, 11.324], [-7.574, 1.573, 11.324], [-1.216, 4.72, 11.324], [-7.574, -1.573, 11.324], [-1.216, 1.573, 11.324], [0.0, 0.0, 11.327], [-6.358, 0.0, 11.327], [0.0, 3.146, 11.327], [-6.358, 3.146, 11.327], [-9.537, 1.573, 11.327], [-3.179, 4.72, 11.327], [-9.537, -1.573, 11.327], [-3.179, 1.573, 11.327], [-9.537, 3.146, 10.088], [-3.179, 0.0, 10.088], [-9.537, 0.0, 10.088], [-3.179, 3.146, 10.088], [-6.358, 3.146, 9.394], [-12.716, 3.146, 9.394], [-6.358, 0.0, 9.394], [-12.716, 0.0, 9.394], [-8.321, 1.573, 8.059], [-1.963, 4.72, 8.059], [-8.321, -1.573, 8.059], [-1.963, 1.573, 8.059], [-4.395, 1.573, 8.059], [-10.753, 1.573, 8.059], [-4.395, 4.72, 8.059], [-10.753, -1.573, 8.059], [-9.537, 3.146, 8.152], [-3.179, 0.0, 8.152], [-9.537, 0.0, 8.152], [-3.179, 3.146, 8.152], [-6.358, 1.573, 8.152], [-12.716, 1.573, 8.152], [-6.358, 4.72, 8.152], [-12.716, -1.573, 8.152], [-6.358, 3.146, 7.0], [-12.716, 3.146, 7.0], [-6.358, 0.0, 7.0], [-12.716, 0.0, 7.0]]}, "structure_after_dft": {"cell_A": [[0.0, 6.293, 0.0], [-12.716, -3.146, 0.0], [0.0, 0.0, 27.973]], "symbols": ["Hf", "S", "S", "Hf", "S", "S", "Hf", "S", "S", "Hf", "S", "S", "Hf", "S", "S", "Hf", "S", "S", "Hf", "S", "S", "O", "O", "O", "O", "O", "O", "O", "O", "O", "O", "O", "O", "Ir", "Ir", "Ir", "Ir", "Ir", "Ir", "Ir", "Ir", "O", "O", "O", "O", "O", "O", "O", "O", "O", "O", "O", "O", "O", "O", "O", "O", "Ir", "Ir", "Ir", "Ir", "Ir", "Ir", "Ir", "Ir", "O", "O", "O", "O", "O", "O", "O", "O", "O", "O", "O", "O", "O", "O", "O", "O", "Ir", "Ir", "Ir", "Ir", "Ir", "Ir", "Ir", "Ir", "O", "O", "O", "O"], "positions_A": [[-15.932, 0.572, 19.449], [-15.934, 2.67, 20.877], [-14.129, 1.612, 18.009], [-12.303, 0.558, 19.422], [-12.302, 2.639, 20.882], [-10.469, 1.614, 17.986], [-14.106, 3.707, 19.44], [-14.122, 5.803, 20.872], [-12.282, 4.742, 18.06], [-8.664, 0.566, 19.469], [-8.661, 2.669, 20.889], [-6.869, 1.596, 18.055], [-10.486, 3.712, 19.47], [-10.486, 5.815, 20.89], [-8.68, 4.76, 17.983], [-5.043, 0.561, 19.436], [-5.027, 2.655, 20.869], [-3.215, 1.61, 17.953], [-6.845, 3.705, 19.42], [-6.847, 5.786, 20.879], [-5.018, 4.757, 18.011], [0.002, -0.007, 15.692], [-6.363, -0.006, 15.691], [-0.006, 3.156, 15.692], [-6.353, 3.155, 15.691], [-1.96, 4.72, 14.561], [-8.317, -1.574, 14.547], [-1.96, 1.572, 14.554], [-8.318, 1.573, 14.569], [-10.758, 1.573, 14.546], [-4.4, 4.72, 14.559], [-10.757, -1.573, 14.568], [-4.4, 1.573, 14.551], [-3.18, 0.001, 14.487], [-9.537, -0.001, 14.488], [-3.18, 3.144, 14.488], [-9.538, 3.146, 14.487], [0.0, 4.72, 14.527], [-6.359, -1.573, 14.527], [-0.001, 1.573, 14.531], [-6.358, 1.573, 14.531], [0.0, 0.0, 13.3], [-6.358, 0.0, 13.3], [0.0, 3.146, 13.3], [-6.358, 3.146, 13.3], [-9.537, 3.146, 12.573], [-3.179, 0.0, 12.573], [-9.537, 0.0, 12.573], [-3.179, 3.146, 12.573], [-11.5, 1.573, 11.346], [-5.142, 4.72, 11.346], [-11.5, -1.573, 11.346], [-5.142, 1.573, 11.346], [-7.574, 1.573, 11.346], [-1.216, 4.72, 11.346], [-7.574, -1.573, 11.346], [-1.216, 1.573, 11.346], [0.0, 0.0, 11.347], [-6.358, 0.0, 11.347], [0.0, 3.146, 11.347], [-6.358, 3.146, 11.347], [-9.537, 1.573, 11.347], [-3.179, 4.72, 11.347], [-9.537, -1.573, 11.347], [-3.179, 1.573, 11.347], [-9.537, 3.146, 10.112], [-3.179, 0.0, 10.112], [-9.537, 0.0, 10.112], [-3.179, 3.146, 10.112], [-6.358, 3.146, 9.406], [-12.716, 3.146, 9.406], [-6.358, 0.0, 9.406], [-12.716, 0.0, 9.406], [-8.321, 1.573, 8.12], [-1.963, 4.72, 8.12], [-8.321, -1.573, 8.12], [-1.963, 1.573, 8.12], [-4.395, 1.573, 8.12], [-10.753, 1.573, 8.12], [-4.395, 4.72, 8.12], [-10.753, -1.573, 8.12], [-9.537, 3.146, 8.188], [-3.179, 0.0, 8.188], [-9.537, 0.0, 8.188], [-3.179, 3.146, 8.188], [-6.358, 1.573, 8.188], [-12.716, 1.573, 8.188], [-6.358, 4.72, 8.188], [-12.716, -1.573, 8.188], [-6.358, 3.146, 7.019], [-12.716, 3.146, 7.019], [-6.358, 0.0, 7.019], [-12.716, 0.0, 7.019]]}}, {"contact_thickness": "12 planes", "contact_strains": [0.0053, -0.0042], "area_A2": 80.02, "weight": 0.5, "values": {"electron_barrier_eV": 0.967, "hole_barrier_eV": 1.086, "work_function_of_slab_underside_eV": 6.006, "vacuum_level_change_on_adding_sheet_eV": -0.164, "rigid_work_of_separation_J_per_m2": 0.383, "spacing_between_outer_planes_A": 2.31}, "largest_force_eV_per_A": 0.014, "structure_from_learned_potential": {"cell_A": [[0.0, 6.293, 0.0], [-12.716, -3.146, 0.0], [0.0, 0.0, 31.158]], "symbols": ["Hf", "S", "S", "Hf", "S", "S", "Hf", "S", "S", "Hf", "S", "S", "Hf", "S", "S", "Hf", "S", "S", "Hf", "S", "S", "O", "O", "O", "O", "O", "O", "O", "O", "O", "O", "O", "O", "Ir", "Ir", "Ir", "Ir", "Ir", "Ir", "Ir", "Ir", "O", "O", "O", "O", "O", "O", "O", "O", "O", "O", "O", "O", "O", "O", "O", "O", "Ir", "Ir", "Ir", "Ir", "Ir", "Ir", "Ir", "Ir", "O", "O", "O", "O", "O", "O", "O", "O", "O", "O", "O", "O", "O", "O", "O", "O", "Ir", "Ir", "Ir", "Ir", "Ir", "Ir", "Ir", "Ir", "O", "O", "O", "O", "O", "O", "O", "O", "Ir", "Ir", "Ir", "Ir", "Ir", "Ir", "Ir", "Ir", "O", "O", "O", "O", "O", "O", "O", "O", "O", "O", "O", "O"], "positions_A": [[-15.909, 3.72, 22.701], [-15.908, 5.816, 24.131], [-14.1, 4.761, 21.265], [-12.283, 3.707, 22.696], [-12.284, 5.8, 24.145], [-10.447, 4.768, 21.271], [-14.084, 6.854, 22.698], [-14.099, 8.955, 24.13], [-12.259, 7.899, 21.319], [-8.639, 3.715, 22.74], [-8.635, 5.821, 24.158], [-6.842, 4.754, 21.321], [-10.463, 6.862, 22.736], [-10.468, 8.967, 24.155], [-8.65, 7.915, 21.273], [-5.019, 3.707, 22.7], [-4.999, 5.808, 24.132], [-3.193, 4.762, 21.23], [-6.819, 6.853, 22.703], [-6.817, 8.947, 24.15], [-5.002, 7.907, 21.269], [-0.011, 0.004, 18.865], [-6.369, 0.004, 18.866], [-0.006, 3.141, 18.867], [-6.373, 3.142, 18.867], [-1.969, 4.718, 17.746], [-8.33, -1.574, 17.758], [-1.971, 1.573, 17.765], [-8.328, 1.572, 17.745], [-10.754, 1.572, 17.764], [-4.399, 4.718, 17.753], [-10.757, -1.575, 17.75], [-4.396, 1.572, 17.773], [-3.184, -0.0, 17.657], [-9.542, -0.0, 17.651], [-3.184, 3.147, 17.655], [-9.542, 3.146, 17.652], [-0.003, 4.719, 17.716], [-6.363, -1.574, 17.716], [-0.004, 1.574, 17.714], [-6.362, 1.574, 17.715], [0.0, 0.0, 16.464], [-6.358, 0.0, 16.464], [0.0, 3.146, 16.464], [-6.358, 3.146, 16.464], [-9.537, 3.146, 15.728], [-3.179, 0.0, 15.728], [-9.537, 0.0, 15.728], [-3.179, 3.146, 15.728], [-11.5, 1.573, 14.517], [-5.142, 4.72, 14.517], [-11.5, -1.573, 14.517], [-5.142, 1.573, 14.517], [-7.574, 1.573, 14.517], [-1.216, 4.72, 14.517], [-7.574, -1.573, 14.517], [-1.216, 1.573, 14.517], [0.0, 0.0, 14.518], [-6.358, 0.0, 14.518], [0.0, 3.146, 14.518], [-6.358, 3.146, 14.518], [-9.537, 1.573, 14.518], [-3.179, 4.72, 14.518], [-9.537, -1.573, 14.518], [-3.179, 1.573, 14.518], [-9.537, 3.146, 13.278], [-3.179, 0.0, 13.278], [-9.537, 0.0, 13.278], [-3.179, 3.146, 13.278], [-6.358, 3.146, 12.56], [-12.716, 3.146, 12.56], [-6.358, 0.0, 12.56], [-12.716, 0.0, 12.56], [-8.321, 1.573, 11.316], [-1.963, 4.72, 11.316], [-8.321, -1.573, 11.316], [-1.963, 1.573, 11.316], [-4.395, 1.573, 11.316], [-10.753, 1.573, 11.316], [-4.395, 4.72, 11.316], [-10.753, -1.573, 11.316], [-9.537, 3.146, 11.32], [-3.179, 0.0, 11.32], [-9.537, 0.0, 11.32], [-3.179, 3.146, 11.32], [-6.358, 1.573, 11.32], [-12.716, 1.573, 11.32], [-6.358, 4.72, 11.32], [-12.716, -1.573, 11.32], [-6.358, 3.146, 10.096], [-12.716, 3.146, 10.096], [-6.358, 0.0, 10.096], [-12.716, 0.0, 10.096], [-3.179, 3.146, 9.39], [-9.537, 3.146, 9.39], [-3.179, 0.0, 9.39], [-9.537, 0.0, 9.39], [-6.358, 3.146, 8.153], [-12.716, 3.146, 8.153], [-6.358, 0.0, 8.153], [-12.716, 0.0, 8.153], [-3.179, 1.573, 8.153], [-9.537, 1.573, 8.153], [-3.179, 4.72, 8.153], [-9.537, -1.573, 8.153], [-5.142, 1.573, 8.06], [-11.5, 1.573, 8.06], [-5.142, 4.72, 8.06], [-11.5, -1.573, 8.06], [-1.216, 1.573, 8.06], [-7.574, 1.573, 8.06], [-1.216, 4.72, 8.06], [-7.574, -1.573, 8.06], [-3.179, 3.146, 7.0], [-9.537, 3.146, 7.0], [-3.179, 0.0, 7.0], [-9.537, 0.0, 7.0]]}, "structure_after_dft": {"cell_A": [[0.0, 6.293, 0.0], [-12.716, -3.146, 0.0], [0.0, 0.0, 31.158]], "symbols": ["Hf", "S", "S", "Hf", "S", "S", "Hf", "S", "S", "Hf", "S", "S", "Hf", "S", "S", "Hf", "S", "S", "Hf", "S", "S", "O", "O", "O", "O", "O", "O", "O", "O", "O", "O", "O", "O", "Ir", "Ir", "Ir", "Ir", "Ir", "Ir", "Ir", "Ir", "O", "O", "O", "O", "O", "O", "O", "O", "O", "O", "O", "O", "O", "O", "O", "O", "Ir", "Ir", "Ir", "Ir", "Ir", "Ir", "Ir", "Ir", "O", "O", "O", "O", "O", "O", "O", "O", "O", "O", "O", "O", "O", "O", "O", "O", "Ir", "Ir", "Ir", "Ir", "Ir", "Ir", "Ir", "Ir", "O", "O", "O", "O", "O", "O", "O", "O", "Ir", "Ir", "Ir", "Ir", "Ir", "Ir", "Ir", "Ir", "O", "O", "O", "O", "O", "O", "O", "O", "O", "O", "O", "O"], "positions_A": [[-15.908, 3.716, 22.619], [-15.908, 5.814, 24.046], [-14.106, 4.755, 21.179], [-12.279, 3.702, 22.589], [-12.278, 5.782, 24.05], [-10.444, 4.758, 21.154], [-14.081, 6.851, 22.608], [-14.097, 8.946, 24.04], [-12.256, 7.886, 21.228], [-8.639, 3.709, 22.639], [-8.637, 5.812, 24.059], [-6.844, 4.74, 21.227], [-10.461, 6.856, 22.639], [-10.462, 8.959, 24.059], [-8.655, 7.904, 21.153], [-5.018, 3.704, 22.606], [-5.002, 5.799, 24.04], [-3.191, 4.753, 21.121], [-6.82, 6.848, 22.59], [-6.822, 8.93, 24.05], [-4.994, 7.901, 21.18], [-0.005, 0.009, 18.867], [-6.354, 0.009, 18.867], [0.002, 3.139, 18.867], [-6.361, 3.14, 18.867], [-1.958, 4.72, 17.719], [-8.316, -1.573, 17.734], [-1.958, 1.574, 17.727], [-8.315, 1.573, 17.714], [-10.758, 1.573, 17.733], [-4.401, 4.719, 17.717], [-10.76, -1.574, 17.712], [-4.4, 1.573, 17.724], [-3.179, -0.003, 17.656], [-9.538, -0.001, 17.656], [-3.179, 3.148, 17.655], [-9.537, 3.146, 17.656], [-0.001, 4.72, 17.703], [-6.357, -1.573, 17.703], [0.0, 1.574, 17.699], [-6.358, 1.574, 17.698], [0.0, 0.0, 16.472], [-6.358, 0.0, 16.472], [0.0, 3.146, 16.472], [-6.358, 3.146, 16.472], [-9.537, 3.146, 15.74], [-3.179, 0.0, 15.74], [-9.537, 0.0, 15.74], [-3.179, 3.146, 15.74], [-11.5, 1.573, 14.531], [-5.142, 4.72, 14.531], [-11.5, -1.573, 14.531], [-5.142, 1.573, 14.531], [-7.574, 1.573, 14.531], [-1.216, 4.72, 14.531], [-7.574, -1.573, 14.531], [-1.216, 1.573, 14.531], [0.0, 0.0, 14.528], [-6.358, 0.0, 14.528], [0.0, 3.146, 14.528], [-6.358, 3.146, 14.528], [-9.537, 1.573, 14.528], [-3.179, 4.72, 14.528], [-9.537, -1.573, 14.528], [-3.179, 1.573, 14.528], [-9.537, 3.146, 13.303], [-3.179, 0.0, 13.303], [-9.537, 0.0, 13.303], [-3.179, 3.146, 13.303], [-6.358, 3.146, 12.573], [-12.716, 3.146, 12.573], [-6.358, 0.0, 12.573], [-12.716, 0.0, 12.573], [-8.321, 1.573, 11.342], [-1.963, 4.72, 11.342], [-8.321, -1.573, 11.342], [-1.963, 1.573, 11.342], [-4.395, 1.573, 11.342], [-10.753, 1.573, 11.342], [-4.395, 4.72, 11.342], [-10.753, -1.573, 11.342], [-9.537, 3.146, 11.346], [-3.179, 0.0, 11.346], [-9.537, 0.0, 11.346], [-3.179, 3.146, 11.346], [-6.358, 1.573, 11.346], [-12.716, 1.573, 11.346], [-6.358, 4.72, 11.346], [-12.716, -1.573, 11.346], [-6.358, 3.146, 10.122], [-12.716, 3.146, 10.122], [-6.358, 0.0, 10.122], [-12.716, 0.0, 10.122], [-3.179, 3.146, 9.413], [-9.537, 3.146, 9.413], [-3.179, 0.0, 9.413], [-9.537, 0.0, 9.413], [-6.358, 3.146, 8.196], [-12.716, 3.146, 8.196], [-6.358, 0.0, 8.196], [-12.716, 0.0, 8.196], [-3.179, 1.573, 8.196], [-9.537, 1.573, 8.196], [-3.179, 4.72, 8.196], [-9.537, -1.573, 8.196], [-5.142, 1.573, 8.133], [-11.5, 1.573, 8.133], [-5.142, 4.72, 8.133], [-11.5, -1.573, 8.133], [-1.216, 1.573, 8.133], [-7.574, 1.573, 8.133], [-1.216, 4.72, 8.133], [-7.574, -1.573, 8.133], [-3.179, 3.146, 7.024], [-9.537, 3.146, 7.024], [-3.179, 0.0, 7.024], [-9.537, 0.0, 7.024]]}}], "run_times": ["starting structure from the learned potential PET-MAD, 2 runs (93 to 117 atoms): 106 to 134 s each on 16 vCPUs (AMD EPYC).", "r²SCAN+rVV10 relaxation in our DFT code (93 atoms): 323 s on 16 vCPUs (AMD EPYC).", "r²SCAN+rVV10 single point in our DFT code, 2 runs (93 to 117 atoms): 104 to 129 s each on 60 vCPUs (AMD EPYC).", "r²SCAN+rVV10 single points on the whole and its two parts in our DFT code (93 atoms): 207 s on 16 vCPUs (AMD EPYC).", "r²SCAN+rVV10 relaxation in our DFT code (117 atoms): 180 s on 60 vCPUs (AMD EPYC).", "r²SCAN+rVV10 single points on the whole and its two parts in our DFT code (117 atoms): 336 s on 60 vCPUs (Intel Xeon)."]}